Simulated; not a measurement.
{"formula": "BaSr2O3", "space_group": "Immm", "property": "surface energy and band edges", "of": {"face": "(0 0 1)", "termination": "half a plane of BaO, with Sr at 1.90 Å beneath it as cut"}, "method": {"name": "r²SCAN on a slab, with HSE06 for the band edges that are marked so", "program": "dft", "known_error": "In our tests on ten faces, ionisation energies were on average 0.4 eV off in HSE06 and 0.8 in r²SCAN, and up to 1.1 and 1.7 too low (MgO), and seven faces' affinities 0.3 and 0.4 eV off on average, and up to 0.9 and 1.2; the surface energy is untested."}, "notes": ["The band edges are the crystal's own, and leave out the face's states in the gap.", "The cut leaves half of one plane on each side, and a face that ends in a whole plane can have very different values.", "The cut breaks 10.1 Ba–O (2.74 Å) and 10.1 Sr–O (2.66 Å) bonds per nm², for the two new faces together.", "The slab is bare and stoichiometric. A learned potential (PET-OMat) chose its cut and starting positions, from which r²SCAN relaxed it, with its middle held. A reconstruction may have been missed.", "The remaining notes are on the crystal's structure and ground state.", "The gap in r²SCAN is typically 20 to 30% too narrow, by our tests."], "caution": "Some of these results are doubtful; see the notes after them.", "values": {"surface_energy_J_per_m2": 0.69, "ionisation_energy_eV": 3.27, "electron_affinity_eV": 0.34, "ionisation_energy_hse06_eV": 3.88, "electron_affinity_hse06_eV": -0.04, "gap_at_face_eV": 2.4, "filled_surface_states_above_valence_top_eV": 0.12, "empty_surface_states_below_conduction_bottom_eV": 0.41, "tensile_surface_stress_averaged_over_directions_N_per_m": 0.7, "outer_atoms_move_out_from_slab_middle_A": {"Ba": -0.11, "O": -0.34}}, "structure": {"cell": {"a": 3.726, "b": 5.301, "c": 11.267}, "sites": [["Ba", "2a", 0, 0, 0], ["Sr", "4i", 0, 0, 0.3316], ["O", "2d", 0.5, 0, 0.5], ["O", "4j", 0.5, 0, 0.1783]], "relaxed_in": "r²SCAN", "starting_structure": "a calculated one from the Alexandria database", "slab": {"atoms": 48, "thickness_A": 22.5, "surface_cell": {"a": 5.3, "b": 7.45, "gamma": 90.0}}}, "ground_state": {"method": "r²SCAN", "program": "dft", "energy_above_hull_meV_per_atom": 25, "magnetic_order": "none"}, "notes_on_the_results": {"notes": ["The lowest of the face's empty states lies only 0.75 eV under the vacuum level, and so may reach well outside the face."]}, "run_times": {"this_property": ["The learned potential PET-OMat, first guess at the structure, which DFT may not use (6 atoms): 13 s on 4 vCPUs (AMD EPYC).", "The learned potential PET-OMat, screening and relaxations of candidate slabs, 3 runs (at most 128 atoms): from 28 s (1 face) to 3.0 min (14 faces) on 16 vCPUs (AMD EPYC), summing to 4.2 min.", "r²SCAN relaxation in a fixed cell, 6 runs (cell with vacuum): from 13 s (30 atoms, 10 k-points, 4 steps) to 27 s (42 atoms, 8 k-points, 4 steps) on 16 vCPUs (AMD EPYC), summing to 2.0 min.", "r²SCAN single point, 8 runs: from 6 s (6 atoms, 160 k-points) to 53 s (42 atoms, 12 k-points, cell with vacuum) on 4 vCPUs (AMD EPYC), summing to 3.2 min.", "r²SCAN single point, 4 runs (cell with vacuum): from 15 s (30 atoms, 16 k-points) to 25 s (42 atoms, 16 k-points) on 16 vCPUs (AMD EPYC), summing to 73 s.", "r²SCAN single point with band energies, 3 runs (cell with vacuum): from 39 s (42 atoms, 12 k-points, bands at 21 k-points) to 46 s (48 atoms, 12 k-points, bands at 22 k-points) on 16 vCPUs (AMD EPYC), summing to 2.1 min.", "r²SCAN single point with band energies (6 atoms, 72 k-points, bands at 1 k-point): 7 s on 4 vCPUs (AMD EPYC).", "HSE06 single point with band energies (6 atoms, 72 k-points, bands at 1 k-point): 9 s on 16 vCPUs (AMD EPYC).", "HSE06 single point, 3 runs (cell with vacuum): from 39 s (30 atoms, 9 k-points) to 45 s (30 atoms, 8 k-points) on 16 vCPUs (AMD EPYC), summing to 2.1 min.", "Together these used 3.4 vCPU-hours.", "These runs were for 3 cuts of its faces together."]}}